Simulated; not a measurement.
{"formula": "K3Bi", "space_group": "P6_3/mmc", "property": "pair of antisites", "of": {"defect": "Bi and K on each other's sites", "charge": 0}, "method": {"name": "r²SCAN+rVV10 supercell, relaxed in a fixed cell", "program": "dft", "known_error": "It wasn't checked against measurement; in our tests larger cells changed it by up to 0.52 eV, and may change it by more where the two atoms aren't neighbours or leave their sites."}, "notes": ["Only the neutral defect was calculated, though in a crystal with a gap a charged one may cost less.", "An element's sites are numbered in the order in which the structure lists them.", "The values leave out spin–orbit coupling.", "The remaining notes are on the crystal's structure and ground state.", "The ground state's two gaps alone don't show whether spin–orbit coupling has inverted the bands.", "Without spin–orbit coupling, the gap in r²SCAN+rVV10 of a compound of Pb, Bi or Po can be far wider than the real one, as it is in PbTe and Bi₂Te₃.", "With spin–orbit coupling a gap in r²SCAN+rVV10 is usually too narrow, unless the bands are inverted, so it needn't be nearer the real one than the gap without."], "structure": {"cell": {"a": 6.127, "c": 10.858}, "sites": [["K", "2b", 0, 0, 0.25], ["K", "4f", "1/3", "2/3", 0.5827], ["Bi", "2c", "1/3", "2/3", 0.25]], "relaxed_in": "r²SCAN+rVV10", "starting_structure": "a measured one from the Crystallography Open Database"}, "values": {"energy_to_exchange_two_nearby_atoms_eV": null}, "ground_state": {"method": "r²SCAN+rVV10", "program": "dft", "energy_above_hull_meV_per_atom": 0, "magnetic_order": "none"}, "notes_on_the_results": {"notes": ["Its energy isn't settled. Of the 43 atoms over 6.1 Å away, it moves 1 by more than the 0.5 Å that is allowed. The largest such move is K's 1.76 Å, so the supercell may be too small for it, or the crystal unstable. In a supercell of 64 atoms that repeats every 12.3 Å, the calculation gave 2.29 eV for the exchange of Bi–K2 (3.98 Å). That is after 0.39 eV was taken off, by an estimate, for electrons or holes that crowd the bands. A lone swap's energy in this crystal may be very different, so nothing here counts as a value. A learned potential (PET-OMat) gave DFT its first guess. Bi–K2 (3.61 Å) doesn't count, since on relaxing one of the two atoms goes back to its own site."]}, "run_times": {"this_property": ["The learned potential PET-OMat, relaxations of a supercell with an antisite pair (64 atoms, 3 defect positions): 44 s on 16 vCPUs (Intel Xeon).", "r²SCAN+rVV10 relaxation in a fixed cell, 5 runs (64 atoms, 2×2×2 k-mesh): from 80 s (7 steps) to 2.9 min (10 steps) on 16 vCPUs (AMD EPYC), summing to 11 min.", "r²SCAN+rVV10 single point, 7 runs (64 atoms): from 51 s to 2.6 min (both of those: 2×2×2 k-mesh, spin-polarised) on 16 vCPUs (AMD EPYC), summing to 12 min.", "r²SCAN+rVV10 single point, 2 runs (8 atoms): 8 s (4×4×4 k-mesh) and 10 s (144 k-points) on 4 vCPUs (AMD EPYC).", "Together these used 6.3 vCPU-hours.", "Its runs, timed or not, include those on the perfect crystal."]}}